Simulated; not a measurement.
{"formula": "Ba5Se4S", "space_group": "Immm", "property": "surface energy and band edges", "of": {"face": "(0 0 1)", "terminations": ["half a plane of BaSe, with BaSe at 2.34 Å, BaSe at 4.70 Å and BaS at 6.98 Å beneath it as cut", "half a plane of BaSe, with BaSe at 2.36 Å and BaS at 4.63 Å beneath it as cut"]}, "method": {"name": "r²SCAN+rVV10 on a slab, with HSE06 for the band edges that are marked so", "program": "dft", "known_error": "In our tests on ten faces, ionisation energies were on average 0.4 eV off in HSE06 and 0.8 in r²SCAN, and up to 1.1 and 1.7 too low (MgO), and seven faces' affinities 0.3 and 0.4 eV off on average, and up to 0.9 and 1.2; the surface energy is untested."}, "notes": ["The band edges are the crystal's own, and leave out the face's states in the gap, which either side may hold.", "The cut leaves half of one plane on each side, and a face that ends in a whole plane can have very different values.", "The cut breaks 13.1 Ba–Se (3.30 to 3.31 Å) bonds per nm², for the two new faces together.", "The slab's two sides differ, so its energy and stress are their means, and any pair of numbers is in the order of the terminations.", "The slab is bare and stoichiometric. A learned potential (PET-OMat) chose its cut and starting positions, from which r²SCAN+rVV10 relaxed it, with its middle held. A reconstruction may have been missed.", "The remaining notes are on the crystal's structure and ground state.", "The gap in r²SCAN+rVV10 is typically 20 to 30% too narrow, by our tests."], "values": {"mean_surface_energy_J_per_m2": 0.65, "ionisation_energy_eV": [4.66, 4.63], "electron_affinity_eV": [2.34, 2.31], "ionisation_energy_hse06_eV": [4.95, 4.92], "electron_affinity_hse06_eV": [2.12, 2.08], "filled_surface_states_above_valence_top_eV": 0.22, "mean_tensile_surface_stress_averaged_over_directions_N_per_m": 0.4, "outer_atoms_move_out_from_slab_middle_A": [{"Se": -0.13, "Ba": -0.18}, {"Se": -0.12, "Ba": -0.18}]}, "structure": {"cell": {"a": 4.64, "b": 6.57, "c": 23.216}, "sites": [["Ba", "2a", 0, 0, 0], ["Ba", "4i", 0, 0, 0.2007], ["Ba", "4i", 0, 0, 0.4036], ["Se", "4j", 0.5, 0, 0.0996], ["Se", "4j", 0.5, 0, 0.3016], ["S", "2d", 0.5, 0, 0.5]], "relaxed_in": "r²SCAN+rVV10", "starting_structure": "a calculated one from the Alexandria database", "slab": {"atoms": 40, "thickness_A": 23.2, "surface_cell": {"a": 6.57, "b": 9.28, "gamma": 90.0}}}, "ground_state": {"method": "r²SCAN+rVV10", "program": "dft", "energy_above_hull_meV_per_atom": 4, "magnetic_order": "none"}, "notes_on_the_results": {"notes": ["Another cut of this face gives 0.66 J/m², as the mean of its two sides.", "Another cut of this face gives 0.67 J/m²."]}, "run_times": {"this_property": ["The learned potential PET-OMat, first guess at the structure, which DFT may not use (10 atoms): 8 s on 4 vCPUs (AMD EPYC).", "The learned potential PET-OMat, screening and relaxations of candidate slabs, 3 runs (at most 128 atoms): from 24 s (1 face) to 4.3 min (14 faces) on 16 vCPUs (AMD EPYC), summing to 5.6 min.", "r²SCAN+rVV10 relaxation in a fixed cell, 10 runs (cell with vacuum): from 15 s (20 atoms, 6 k-points, 4 steps) to 45 s (40 atoms, 6 k-points, 5 steps) on 16 vCPUs (AMD EPYC), summing to 5.0 min.", "r²SCAN+rVV10 single point, 13 runs: from 13 s (20 atoms, 36 k-points) to 48 s (60 atoms, 8 k-points, cell with vacuum) on 16 vCPUs (AMD EPYC), summing to 5.7 min.", "r²SCAN+rVV10 single point, 7 runs: from 14 s (10 atoms, 40 k-points) to 31 s (40 atoms, 2 k-points, cell with vacuum) on 4 vCPUs (AMD EPYC), summing to 2.5 min.", "r²SCAN+rVV10 single point with band energies, 5 runs (cell with vacuum): from 53 s (40 atoms, 12 k-points, bands at 14 k-points) to 2.1 min (60 atoms, 8 k-points, bands at 15 k-points) on 16 vCPUs (AMD EPYC), summing to 6.5 min.", "r²SCAN+rVV10 single point with band energies (10 atoms, 25 k-points, bands at 1 k-point): 7 s on 4 vCPUs (AMD EPYC).", "HSE06 single point with band energies (10 atoms, 25 k-points, bands at 4 k-points): 19 s on 16 vCPUs (AMD EPYC).", "HSE06 single point, 5 runs (cell with vacuum): from 25 s (20 atoms, 4 k-points) to 1.7 min (40 atoms, 3 k-points) on 16 vCPUs (AMD EPYC), summing to 4.0 min.", "Together these used 7.4 vCPU-hours.", "These runs were for 5 cuts of its faces together."]}}